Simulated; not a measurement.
{"material": "amorphous SiO₂/largely crystalline HfO₂ with an oxide layer of 75% Nd and 25% In", "family": "dipole layers between amorphous silica and largely crystalline hafnia", "design": {"dopant": "In", "codopant": "Nd", "share": 75}, "added_cations_1e14_per_cm2": {"In": 1.81, "Nd": 5.44}, "method": "Learned potentials made this structure. NEP89 quenched the two films, and PET-MAD relaxed them, and then, with every mass set to 25 u, melted the middle of the stack at 5000 K, held it at 3200 K for 4.5 ps, cooled it to 1400 K in 9 ps and then to 100 K, and relaxed it. r²SCAN in our DFT code at 500 eV (PAW, Γ point, dipole correction) then relaxed it for up to 12 steps, towards 0.12 eV/Å. Atoms tagged 0 stayed where the potentials put them, and those tagged 2 moved as one body. The undoped stacks' and crystalline oxides' values were calculated beforehand in our DFT code, with the same PAW files. A threshold shift is the vacuum step of a blank, which is the same stack with a layer of HfO₂, less this stack's. The learned potential is poor for open 4f shells, so it melted La in place of Nd, and only the DFT relaxation tells the two apart. There Nd is trivalent, with its 4f electrons held in the core, so their levels are left out of the gap.", "check_against_measurements": "This method missed its check: for six elements, differences between mean shifts were 0.32 V off, where 0.25 was allowed and predicting no change gives 0.44. That supports a large change's direction, and not its size. The other quantities are unchecked. No measured shift was compared for In. No measured shift was compared for Nd.", "limits": "There is no silicon channel, gate metal or fixed charge, and the layer was put at the interface by hand. The potentials have no explicit long-range electrostatics. PET-MAD's energies favour large dipoles more than r²SCAN's do, so it probably exaggerates differences between layers. The slab's free faces can set its gap. The melt's height is fixed by an assumed volume for each oxide, which the added thickness mostly repeats.", "note": "This is one small glass. Its step scatters from glass to glass by 0.6 to 1.2 V, depending on the layer, so only the mean of many is a prediction. A state's shares are as our DFT code divides it among the atoms, and another division would give other shares.", "caution": "Some of these results are doubtful; see the notes after them.", "zero_of_the_shifts": "The blank only adds HfO₂ to HfO₂, which should shift nothing, yet its vacuum step lies 0.26 ± 0.05 V from that of the stack with no layer, for an unknown cause. So the zero of these shifts is unsure by about that much, and those from the blank were mostly more negative than the measured ones.", "threshold_shift_of_all_cells_V": {"mean": -0.506, "standard_error": 0.07, "cells": 128, "mean_from_the_stack_with_no_layer": -0.242}, "r2SCAN": {"vacuum_step_hafnia_less_silica_eV": -1.546, "slab_gap_eV": 3.238, "highest_filled_state_shares": {"Si": 0.02, "O": 0.95, "Hf": 0.0, "In": 0.0, "Nd": 0.02}, "lowest_empty_state_shares": {"Si": 0.02, "O": 0.52, "Hf": 0.04, "In": 0.37, "Nd": 0.05}, "threshold_shift_V": -0.546, "largest_force_left_eV_per_angstrom": 0.035, "dopants": {"In": {"effective_coordination_number": 4.39, "oxygen_bond_angstrom": 2.098, "share_of_its_oxygens_on_Si": 0.14, "share_of_its_oxygens_on_Hf": 0.57}, "Nd": {"effective_coordination_number": 5.91, "oxygen_bond_angstrom": 2.41, "share_of_its_oxygens_on_Si": 0.44, "share_of_its_oxygens_on_Hf": 0.52}}, "Si_O_Si_bridges": 43, "oxygens_on_one_Si": 10, "O_O_bonds": 0}, "structure_from_the_learned_potentials": {"cell_angstrom": [10.5, 10.5, 29.0], "elements": "Si O Si Si Si O O O O Si O O Si O O O O O Si O O Si O O Si Si O Si O Si O O O O Si O O Si O Si O O O Si Si O Si Si Si O Si O O O Si O O O O O O O O Si O O O O O Si O O O Hf Hf Hf Hf Hf Hf O Hf O Hf O O O O O Hf Hf O O O O Hf O O O Hf O O O O O Hf O O O O Hf Hf Hf Hf O O O O O O O O Hf O Hf O O O Hf O O O O Hf O O O O Hf O Hf O O Hf O O O In Nd O Nd Nd O O O Nd In O Nd Nd O O O O O", "tags": "11110110001110111110001100100110001001000111100100111100011001000011011112122121111121212221122221111212121121221211221111211221112211222222122211111111111111111111", "positions_angstrom": [[0.236, 8.204, 11.291], [7.494, 3.877, 14.06], [6.166, 9.279, 11.113], [2.098, 6.994, 9.275], [8.864, 7.868, 6.203], [0.588, 9.56, 12.084], [1.222, 5.621, 9.531], [5.533, 2.681, 6.541], [7.373, 4.471, 5.901], [2.384, 2.802, 8.756], [5.818, 8.578, 12.547], [9.423, 4.204, 10.092], [5.494, 4.882, 11.558], [10.433, 10.126, 8.431], [5.904, 9.015, 15.313], [8.724, 1.246, 9.625], [9.516, 7.987, 10.147], [3.404, 1.74, 9.554], [8.146, 7.573, 9.316], [9.747, 3.645, 5.252], [7.304, 3.575, 8.345], [9.928, 2.061, 5.632], [6.606, 6.719, 14.375], [3.357, 1.094, 18.307], [4.35, 5.27, 8.66], [6.373, 3.944, 7.051], [1.746, 7.803, 10.644], [0.784, 9.171, 7.419], [3.167, 4.187, 8.541], [1.092, 4.464, 13.467], [5.44, 3.41, 12.336], [6.188, 0.344, 5.522], [8.029, 0.079, 7.367], [1.421, 7.861, 8.105], [0.513, 4.39, 10.315], [2.064, 2.247, 7.293], [4.922, 0.519, 7.874], [6.834, 2.806, 13.056], [10.311, 8.581, 6.282], [8.949, 4.845, 6.033], [3.718, 6.763, 8.74], [2.203, 5.629, 13.736], [10.375, 7.212, 12.543], [8.468, 4.617, 8.863], [4.776, 0.864, 9.451], [1.906, 10.106, 6.736], [2.13, 1.106, 6.159], [7.495, 1.337, 10.67], [5.07, 1.144, 6.374], [5.334, 5.141, 7.392], [5.657, 8.0, 14.089], [4.868, 9.998, 10.383], [6.088, 1.706, 9.934], [7.824, 5.996, 9.347], [7.746, 10.481, 5.761], [3.649, 1.097, 5.576], [9.071, 6.394, 5.528], [5.118, 4.832, 10.002], [6.944, 5.47, 11.746], [9.815, 1.931, 7.261], [0.899, 1.515, 5.161], [3.711, 3.595, 18.598], [9.45, 4.824, 7.59], [9.256, 0.728, 8.2], [8.181, 7.773, 7.688], [7.981, 8.925, 5.322], [4.312, 5.725, 12.283], [7.838, 2.422, 11.823], [8.751, 1.072, 5.044], [3.82, 5.834, 13.822], [6.868, 8.274, 10.04], [1.154, 3.017, 9.754], [8.677, 4.356, 16.818], [7.033, 9.167, 23.527], [8.793, 7.541, 18.263], [8.783, 6.583, 22.428], [5.281, 1.332, 22.425], [3.447, 5.205, 19.799], [5.281, 6.581, 22.429], [10.394, 4.859, 14.493], [7.092, 5.191, 19.778], [9.024, 7.0, 16.346], [9.055, 2.711, 17.906], [7.008, 6.448, 18.164], [1.78, 10.462, 23.896], [0.111, 1.391, 18.398], [0.036, 5.175, 21.948], [0.474, 3.934, 17.834], [0.032, 9.17, 23.527], [1.781, 6.582, 22.432], [0.029, 10.424, 21.943], [1.747, 6.403, 20.258], [1.348, 7.073, 16.379], [3.53, 10.419, 21.941], [0.032, 3.918, 23.529], [7.033, 2.444, 22.137], [1.78, 2.768, 23.953], [1.718, 3.872, 20.116], [0.052, 4.959, 19.874], [3.452, 6.535, 18.32], [7.603, 9.116, 18.391], [8.783, 8.019, 23.954], [1.885, 9.103, 19.983], [5.281, 10.46, 23.898], [6.906, 0.009, 19.655], [0.033, 7.7, 22.137], [5.45, 2.475, 16.266], [5.224, 9.115, 19.87], [8.78, 10.461, 23.902], [1.718, 7.647, 18.416], [8.783, 1.332, 22.427], [3.532, 9.168, 23.526], [5.237, 2.182, 18.246], [1.782, 8.022, 23.956], [9.068, 1.757, 16.023], [8.789, 0.6, 20.315], [7.034, 10.418, 21.942], [3.531, 7.694, 22.14], [5.279, 5.977, 20.328], [8.756, 6.471, 20.224], [5.591, 0.108, 17.725], [3.543, 10.21, 19.824], [0.032, 2.452, 22.134], [0.156, 10.415, 19.815], [0.016, 6.324, 18.406], [7.033, 7.694, 22.138], [8.779, 5.21, 23.899], [10.44, 5.606, 16.437], [8.852, 3.857, 19.687], [1.535, 2.938, 13.802], [5.282, 2.768, 23.951], [3.528, 5.167, 21.946], [1.885, 2.532, 18.579], [5.278, 1.265, 20.227], [7.03, 5.168, 21.943], [3.531, 2.445, 22.138], [5.28, 5.209, 23.901], [3.531, 3.916, 23.529], [8.784, 2.769, 23.955], [1.779, 1.334, 22.424], [6.286, 3.93, 18.506], [5.282, 8.019, 23.952], [7.032, 3.916, 23.527], [1.782, 5.211, 23.908], [4.429, 4.753, 14.822], [2.108, 2.176, 16.409], [0.428, 1.764, 15.224], [1.6, 8.692, 13.972], [3.086, 9.074, 17.75], [7.001, 0.537, 15.871], [6.521, 4.798, 16.141], [0.624, 4.526, 11.922], [7.396, 1.606, 18.307], [4.063, 7.426, 14.225], [8.503, 5.937, 13.169], [2.672, 0.1, 16.46], [7.282, 10.416, 11.423], [5.303, 8.161, 17.721], [3.958, 2.322, 14.38], [10.348, 8.886, 18.539], [6.253, 1.521, 13.837], [1.813, 1.159, 20.296], [0.796, 10.23, 15.397], [3.382, 0.112, 14.541]]}, "structure_after_r2SCAN": {"cell_angstrom": [10.5, 10.5, 29.0], "elements": "Si O Si Si Si O O O O Si O O Si O O O O O Si O O Si O O Si Si O Si O Si O O O O Si O O Si O Si O O O Si Si O Si Si Si O Si O O O Si O O O O O O O O Si O O O O O Si O O O Hf Hf Hf Hf Hf Hf O Hf O Hf O O O O O Hf Hf O O O O Hf O O O Hf O O O O O Hf O O O O Hf Hf Hf Hf O O O O O O O O Hf O Hf O O O Hf O O O O Hf O O O O Hf O Hf O O Hf O O O In Nd O Nd Nd O O O Nd In O Nd Nd O O O O O", "tags": "11110110001110111110001100100110001001000111100100111100011001000011011112122121111121212221122221111212121121221211221111211221112211222222122211111111111111111111", "positions_angstrom": [[0.183, 8.173, 11.256], [7.423, 4.025, 13.966], [6.162, 9.322, 11.057], [2.08, 6.952, 9.239], [8.864, 7.868, 6.203], [0.568, 9.577, 11.927], [1.167, 5.588, 9.294], [5.533, 2.681, 6.541], [7.373, 4.471, 5.901], [2.384, 2.802, 8.756], [5.812, 8.635, 12.491], [9.396, 4.179, 10.052], [5.5, 5.073, 11.529], [10.433, 10.126, 8.431], [5.788, 9.204, 15.202], [8.728, 1.278, 9.608], [9.485, 7.948, 10.112], [3.397, 1.752, 9.564], [8.111, 7.56, 9.301], [9.747, 3.645, 5.252], [7.304, 3.575, 8.345], [9.928, 2.061, 5.632], [6.414, 6.837, 14.409], [3.236, 1.34, 17.99], [4.35, 5.27, 8.66], [6.373, 3.944, 7.051], [1.677, 7.649, 10.657], [0.784, 9.171, 7.419], [3.167, 4.187, 8.541], [1.055, 4.617, 13.258], [5.427, 3.579, 12.263], [6.188, 0.344, 5.522], [8.029, 0.079, 7.367], [1.421, 7.861, 8.105], [0.486, 4.413, 10.168], [2.064, 2.247, 7.293], [4.922, 0.519, 7.874], [6.81, 2.936, 12.958], [10.311, 8.581, 6.282], [8.949, 4.845, 6.033], [3.718, 6.763, 8.74], [2.087, 5.832, 13.61], [10.254, 7.304, 12.575], [8.446, 4.625, 8.847], [4.77, 0.889, 9.44], [1.906, 10.106, 6.736], [2.13, 1.106, 6.159], [7.49, 1.38, 10.635], [5.07, 1.144, 6.374], [5.334, 5.141, 7.392], [5.536, 8.142, 14.024], [4.848, 10.033, 10.372], [6.074, 1.738, 9.916], [7.771, 5.989, 9.321], [7.746, 10.481, 5.761], [3.649, 1.097, 5.576], [9.071, 6.394, 5.528], [5.166, 4.88, 9.979], [6.914, 5.723, 11.769], [9.815, 1.931, 7.261], [0.899, 1.515, 5.161], [3.596, 3.842, 18.262], [9.45, 4.824, 7.59], [9.256, 0.728, 8.2], [8.181, 7.773, 7.688], [7.981, 8.925, 5.322], [4.244, 5.881, 12.177], [7.827, 2.498, 11.76], [8.751, 1.072, 5.044], [3.699, 6.001, 13.696], [6.84, 8.304, 9.989], [1.131, 3.003, 9.719], [8.573, 4.602, 16.523], [6.908, 9.417, 23.15], [8.667, 7.758, 17.811], [8.658, 6.833, 22.051], [5.156, 1.581, 22.048], [3.326, 5.458, 19.432], [5.156, 6.83, 22.052], [10.298, 4.89, 14.253], [6.982, 5.448, 19.412], [8.962, 7.168, 15.892], [8.936, 2.932, 17.558], [6.872, 6.653, 17.741], [1.655, 10.712, 23.519], [0.004, 1.632, 18.047], [-0.089, 5.424, 21.572], [0.362, 4.17, 17.503], [-0.092, 9.419, 23.151], [1.656, 6.831, 22.055], [-0.096, 10.673, 21.566], [1.62, 6.657, 19.88], [1.249, 7.307, 16.026], [3.405, 10.668, 21.564], [-0.093, 4.167, 23.152], [6.908, 2.694, 21.76], [1.655, 3.018, 23.576], [1.594, 4.126, 19.771], [-0.07, 5.199, 19.51], [3.341, 6.776, 17.955], [7.466, 9.324, 17.991], [8.658, 8.268, 23.578], [1.748, 9.345, 19.632], [5.156, 10.709, 23.521], [6.779, 0.212, 19.301], [-0.092, 7.95, 21.76], [5.321, 2.639, 15.975], [5.117, 9.321, 19.585], [8.655, 10.71, 23.525], [1.597, 7.901, 18.066], [8.658, 1.582, 22.05], [3.407, 9.417, 23.149], [5.098, 2.406, 17.95], [1.657, 8.271, 23.579], [8.953, 1.935, 15.718], [8.665, 0.831, 19.929], [6.909, 10.667, 21.565], [3.406, 7.943, 21.763], [5.162, 6.241, 19.945], [8.619, 6.744, 19.82], [5.433, 0.315, 17.503], [3.433, 10.424, 19.469], [-0.094, 2.701, 21.758], [0.03, 10.649, 19.437], [-0.106, 6.571, 18.041], [6.908, 7.944, 21.761], [8.654, 5.459, 23.522], [10.389, 5.777, 16.126], [8.73, 4.107, 19.342], [1.563, 3.102, 13.534], [5.157, 3.017, 23.575], [3.403, 5.416, 21.569], [1.772, 2.773, 18.241], [5.162, 1.49, 19.893], [6.904, 5.418, 21.567], [3.406, 2.694, 21.761], [5.155, 5.459, 23.525], [3.406, 4.166, 23.152], [8.658, 3.018, 23.578], [1.654, 1.583, 22.047], [6.157, 4.138, 18.211], [5.157, 8.268, 23.575], [6.907, 4.165, 23.15], [1.657, 5.46, 23.531], [4.269, 4.891, 14.684], [2.002, 2.412, 16.094], [0.331, 1.943, 14.917], [1.546, 8.827, 13.846], [3.005, 9.304, 17.454], [6.873, 0.745, 15.702], [6.334, 4.913, 15.924], [0.683, 4.739, 11.718], [7.264, 1.827, 17.94], [3.937, 7.598, 14.107], [8.389, 6.156, 13.316], [2.618, 0.346, 16.158], [7.29, 10.446, 11.366], [5.19, 8.371, 17.471], [3.904, 2.474, 14.078], [10.206, 9.113, 18.164], [6.187, 1.634, 13.672], [1.689, 1.395, 19.935], [0.73, 10.424, 15.185], [3.322, 0.279, 14.253]]}, "notes_on_the_results": {"known_limit": "Where our DFT code holds a lanthanide's 4f shell in the core, it uses pslibrary's PAW files with an added f projector. That projector was set by agreement with VASP, so a repeat in VASP isn't wholly independent. "}, "run_times": ["melt and quench of 2 cells with the learned potential PET-MAD, 64 runs (164 atoms): 2,383 to 6,488 s each on 4 vCPUs (AMD EPYC, Intel Xeon).", "r²SCAN relaxation in our DFT code, 128 runs (164 atoms): 178 to 1,226 s each on 16 vCPUs (AMD EPYC, Intel Xeon).", "HSE06 single point in our DFT code, 4 runs (164 atoms): 500 to 1,017 s each on 16 vCPUs (AMD EPYC, Intel Xeon)."]}